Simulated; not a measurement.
{"formula": "PbCdSn2Br8", "space_group": "P2/m", "property": "relaxed structure and formation energy", "method": {"name": "r²SCAN+rVV10", "program": "dft"}, "notes": ["A learned potential took the relaxation's first steps, and DFT finished it. No distortion of lower symmetry was looked for, except any that an order of spins or orbitals brings, so the crystal may be unstable against one.", "The values with spin–orbit coupling rest on a further run, with no atom moved. All the others leave it out. In our tests on four compounds of Pb, formation energies lay 0.12 eV per atom below measured enthalpies on average without the coupling, and 0.03 below with it.", "The hull is built from a list of measured and predicted phases of these elements, in the same method. Most of those were relaxed by a learned potential and then loosely by DFT, which in a few left the potential's cell as it was.", "Without spin–orbit coupling, which lowers free atoms of Tl, Pb, Bi and Po, the cohesive energy is too high.", "A label such as Br1 counts that element's sites, in the structure's order.", "Our list of phases has no other structure of this formula, so none was compared.", "Without spin–orbit coupling, the gap in r²SCAN+rVV10 of a halide of Tl or Pb is typically about 10% too narrow."], "values": {"formation_energy_eV_per_atom": -0.885, "energy_above_hull_meV_per_atom": 57, "cohesive_energy_eV_per_atom": 2.82, "band_gap_eV": 2.21, "gap_is_direct": false, "least_direct_gap_eV": 2.38, "density_g_per_cm3": 4.97, "volume_Å3_per_atom": 33.33, "magnetic_order": "none", "formation_energy_with_spin_orbit_eV_per_atom": -0.854, "band_gap_with_spin_orbit_eV": 2.12, "least_direct_gap_with_spin_orbit_eV": 2.26, "dimensions_of_bonding": 3, "is_polar": false, "nearest_neighbours_Å": {"Cd–Br": 2.77, "Sn–Br": 2.96, "Pb–Br": 3.0}, "neighbours": {"Pb": "6 Br (2 at 3.00 and 4 at 3.02 Å) [PbBr₆ octahedron, angles 79 to 101°]", "Cd": "6 Br (4 at 2.77 and 2 at 2.81 Å) [CdBr₆ octahedron]", "Sn": "6 Br (2 at 2.96, 2 at 2.97 and 2 at 2.98 Å) [SnBr₆ octahedron, angles 82 to 94°]", "Br1": "2 Sn at 2.96 Å and 1 Pb at 3.00 Å", "Br2": "1 Cd at 2.81 Å and 2 Sn at 2.97 Å", "Br3": "1 Cd at 2.77 Å, 1 Sn at 2.98 Å and 1 Pb at 3.02 Å"}, "lowest_mixture_of_other_formulas": [{"formula": "SnBr2", "space_group": "Pnma", "share_of_atoms": 0.5, "formation_energy_eV_per_atom": -0.832, "structure_is_from": "the Materials Project"}, {"formula": "CdBr2", "space_group": "P6_3mc", "share_of_atoms": 0.25, "formation_energy_eV_per_atom": -1.048, "structure_is_from": "the Materials Project"}, {"formula": "PbBr2", "space_group": "Pnma", "share_of_atoms": 0.25, "formation_energy_eV_per_atom": -1.055, "structure_is_from": "the Materials Project"}], "energy_above_that_mixture_meV_per_atom": 57}, "structure": {"cell": {"a": 6.628, "b": 8.64, "c": 6.985, "beta": 90.32}, "sites": [["Pb", "1a", 0, 0, 0], ["Cd", "1b", 0, 0.5, 0], ["Sn", "2l", 0.5, 0.2596, 0.5], ["Br", "2m", 0.2511, 0, 0.6435], ["Br", "2n", 0.232, 0.5, 0.6637], ["Br", "4o", 0.247, 0.2693, 0.1465]], "relaxed_in": "r²SCAN+rVV10", "before_relaxation": {"source": "a calculated one from the Alexandria database", "space_group": "P2/m", "cell": {"a": 6.754, "b": 8.844, "c": 7.13, "beta": 90.57}, "sites": [["Pb", "1a", 0, 0, 0], ["Cd", "1b", 0, 0.5, 0], ["Sn", "2l", 0.5, 0.259, 0.5], ["Br", "2m", 0.264, 0, 0.6563], ["Br", "2n", 0.2483, 0.5, 0.6688], ["Br", "4o", 0.2345, 0.2693, 0.1554]]}}, "notes_on_the_results": {"notes": ["Through its 6 Br, Pb shares edges with 2 Cd, and corners with 8 Sn. Through its 6 Br, Cd shares edges with 2 Pb, and corners with 8 Sn. Through its 6 Br, Sn shares edges with 2 Sn, and corners with 4 Pb and 4 Cd.", "The formation energy is relative to fcc Pb, hcp Cd, grey Sn and solid Br₂.", "No moments survive from a start with parallel spins.", "The band gap is indirect, from the zone-boundary point k = (0.5, 0, 0) to a point near k = (0.28, 0.48, 0.25). The least direct gap lies at a point near k = (0.25, 0.48, 0.2). Here k is in the reciprocal axes of the conventional cell."], "on_the_method": {"known_error": "On compounds with a large volume per atom in our tests, it missed measured formation enthalpies by 0.06 eV per atom and volumes by 1.7% on average. Its competing phases and elements may have used any of our builds. Put on one zero, their energies agreed within 0.13 meV per atom in nine of ten, but about one magnetic run in fifty ended in another state."}}, "run_times": {"relaxation_and_ground_state": ["The learned potential PET-MAD, first guess at the structure, which DFT may not use (12 atoms): 20 s on 4 vCPUs (Intel Xeon).", "r²SCAN+rVV10 single point, 2 runs (12 atoms): 15 s (16 k-points) and 17 s (24 k-points, spin-polarised) on 4 vCPUs (Intel Xeon).", "r²SCAN+rVV10 single point (12 atoms, 96 k-points): 5 s on 16 vCPUs (Intel Xeon).", "r²SCAN+rVV10 relaxation (12 atoms, 24 k-points, 6 steps): 14 s on 16 vCPUs (Intel Xeon).", "r²SCAN+rVV10 single point with band energies, 3 runs (12 atoms, 24 k-points): from 4 s (bands at 44 k-points) to 12 s (bands at 54 k-points) on 16 vCPUs, summing to 22 s.", "r²SCAN+rVV10+SOC single point with band energies (12 atoms, 16 k-points, bands at 15 k-points): 23 s on 16 vCPUs (Intel Xeon).", "Together these used 21 vCPU-minutes."]}}